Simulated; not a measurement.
{"formula": "Cu3TaTe2Se2", "space_group": "Cmm2", "property": "spin–orbit splittings at the band edges", "method": {"name": "r²SCAN with spin–orbit coupling", "program": "dft", "known_error": "In our tests on 11 semiconductors with no atom heavier than tellurium, r²SCAN's split-off energies were typically 5% under the measured ones (in Carrier and Wei, arXiv:cond-mat/0403409), while its gaps are usually too narrow, and its spin splittings have had only one test against measurement (Sakano et al., arXiv:1205.3005)."}, "notes": ["The bands, and so the gap, were made self-consistent with spin–orbit coupling, with no atom moved.", "Coordinates of k are in the reciprocal axes of the conventional cell.", "The remaining notes are on the crystal's structure and ground state.", "r²SCAN+rVV10 puts Cu's and Ag's filled d levels too high, so such a compound's gap is typically 0.6 to 1.1 eV too narrow, and can close."], "caution": "Some of these results are doubtful; see the notes after them.", "values": {"r²SCAN_gap_without_the_coupling_eV": 1.33, "r²SCAN_gap_with_the_coupling_eV": 1.25, "valence_top_at": "near k = (0, 0.98, 0.5)", "conduction_bottom_at": "near k = (0.04, 0, 0.5)", "valence_spin_splitting_meV": 6, "valence_spin_splitting_coefficient_α_eV_Å": 0.21, "conduction_spin_splitting_meV": 32, "conduction_spin_splitting_coefficient_α_eV_Å": 0.5}, "structure": {"cell": {"a": 8.081, "b": 8.254, "c": 5.738}, "sites": [["Cu", "2a", 0, 0, 0], ["Cu", "4c", 0.25, 0.25, 0.4886], ["Ta", "2a", 0, 0, 0.495], ["Te", "4d", 0.2685, 0, 0.7599], ["Se", "4e", 0, 0.2414, 0.2489]], "relaxed_in": "r²SCAN+rVV10", "starting_structure": "a calculated one from the Materials Project"}, "ground_state": {"method": "r²SCAN+rVV10", "program": "dft", "energy_above_hull_meV_per_atom": 2, "magnetic_order": "none"}, "notes_on_the_results": {"notes": ["Without the coupling, the valence edge at the zone-boundary point k = (0, 1, 0.5) has three levels within 252 meV. With it, the second pair of levels there lies 178 meV lower than the first, and the third 326 meV lower. The closest fit to one threefold level has a split-off energy of 187 meV, with the reverse of the coupling's sign in p orbitals. That doesn't count as a value, since unrelated levels can fit an energy so far under their spread by chance.", "Without the coupling, the conduction edge isn't a threefold level that lies clear of the other bands, so it gets no split-off energy.", "Spins at the valence edge: the band's two branches lie 6.5 meV apart. The edge lies 0.016 Å⁻¹ from the zone-boundary point k = (0, 1, 0.5), where time reversal makes them meet, and 1.4 meV higher than the band there. Near that point they part by 2αk, with a linear coefficient α of 0.21 eV Å across [0 0 1] and next to nothing along it. The spins circle round the point at right angles to k, in Rashba's pattern. Their component along any one axis makes up at most 81% of their squared length, with each direction of k weighted by its splitting squared. But the spin–orbit field that splits the branches keeps less to one axis than the spins do, since they follow it more fully along some axes than along others. The field's share, which is the largest α² over the sum of α² along α's three principal axes, is 52%, and counts as the overall share. Rashba's pattern makes up 89% of the spins' squared length, with the same weights.", "Spins at the conduction edge: the band's two branches lie 32 meV apart. The edge lies 0.032 Å⁻¹ from the zone-boundary point k = (0, 0, 0.5), where time reversal makes them meet, and 9.0 meV lower than the band there. Near that point they part by 2αk, with a linear coefficient α of 0.50 eV Å along [1 0 0], 0.22 along [0 1 0], and next to nothing at right angles to both. The spins turn the opposite way to k as k goes round the point, in Dresselhaus's pattern. Their component along any one axis makes up at most 83% of their squared length, with each direction of k weighted by its splitting squared. Rashba's pattern makes up 13% of the spins' squared length, with the same weights."]}, "run_times": {"this_property": ["r²SCAN single point, 2 runs (8 atoms): 10 s (48 k-points) and 27 s (200 k-points) on 4 vCPUs (AMD EPYC).", "r²SCAN single point with band energies, 2 runs (8 atoms, 48 k-points): 15 s (bands at 17 k-points) and 26 s (bands at 77 k-points) on 4 vCPUs (AMD EPYC).", "r²SCAN+SOC single point with band energies (8 atoms, 48 k-points, with a search for the band edges over many further k-points): 40 s on 16 vCPUs (AMD EPYC).", "Together these used 16 vCPU-minutes."]}}